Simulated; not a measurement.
{"formula": "CaAl12O19", "space_group": "P6_3mc", "property": "band gap", "method": {"name": "HSE06, without phonons or spin–orbit coupling, but for the values that name the coupling", "program": "dft"}, "values": {"band_gap_eV": 6.39, "gap_type": "direct", "valence_top_at": "Γ", "conduction_bottom_at": "Γ", "least_direct_gap_eV": 6.39, "band_gap_with_spin_orbit_eV": 6.39}, "structure": {"cell": {"a": 5.557, "c": 21.905}, "sites": [["Ca", "2b", "1/3", "2/3", 0.0007], ["Al", "2a", 0, 0, 0.0143], ["Al", "2a", 0, 0, 0.2553], ["Al", "2b", "1/3", "2/3", 0.2832], ["Al", "2b", "1/3", "2/3", 0.4466], ["Al", "2b", "1/3", "2/3", 0.5644], ["Al", "2b", "1/3", "2/3", 0.7271], ["Al", "6c", 0.1677, 0.8323, 0.8645], ["Al", "6c", 0.1693, 0.8307, 0.1463], ["O", "2a", 0, 0, 0.1048], ["O", "2a", 0, 0, 0.4027], ["O", "2b", "1/3", "2/3", 0.2005], ["O", "2b", "1/3", "2/3", 0.8097], ["O", "6c", 0.1547, 0.8453, 0.7026], ["O", "6c", 0.1556, 0.8444, 0.3067], ["O", "6c", 0.1811, 0.8189, 0.5059], ["O", "6c", 0.4965, 0.5035, 0.9047], ["O", "6c", 0.497, 0.503, 0.1064]], "relaxed_in": "r²SCAN", "starting_structure": "a calculated one from the Alexandria database"}, "ground_state": {"method": "r²SCAN", "program": "dft", "energy_above_hull_meV_per_atom": 2, "band_gap_eV": 5.42, "magnetic_order": "none"}, "notes_on_the_results": {"notes": ["Spin–orbit coupling doesn't change the gap in r²SCAN on this structure, and so is taken not to change HSE06's."], "on_the_method": {"known_error": "In our tests on 19 crystals other than halides to which it gave over 6 eV, HSE06 missed the measured gap, mostly an edge of absorption, by 0.65 eV on average, and was usually too narrow."}}, "run_times": {"this_property": ["HSE06 single point with band energies (64 atoms, 16 k-points, bands at 4 k-points): 1.9 min on 16 vCPUs (AMD EPYC).", "r²SCAN+SOC single point with band energies (64 atoms, 32 k-points, with a search for the band edges over many further k-points): 3.0 min on 16 vCPUs (AMD EPYC).", "Together these used 78 vCPU-minutes.", "Of these, the runs added for a study of the band edges with spin–orbit coupling (methods run: r²SCAN+SOC) used 47 vCPU-minutes.", "A calculation may also rest on runs that weren't added for it."]}}